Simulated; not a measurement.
{"title": "HF breaking the Si–Si dimer bond of (*O)₂(*SiH)SiF, on Si(100)-(2×1), with one H on each dimer atom", "sort": "cleavage of a dimer bond", "process": "chemical etching, by neutral molecules or atoms in a vacuum, with no ions, light or solvent", "equation": "(*O)₂(*SiH)SiF + HF(g) → (*O)₂SiF₂ + *SiH₂", "notation": "A star marks an atom that is bound to the rest of the solid, a dot a dangling bond, and (g) one molecule or atom in the gas.", "surface": "Si(100)-(2×1), with one H on each dimer atom. An O atom was put into each of two of the reacting atom's bonds to the solid. On the reacting Si atom, F took the place of H.", "molecules": ["HF, hydrogen fluoride"], "series": [{"series": "A molecule breaks one of a surface atom's bonds (the etchant: HF; the surface: Si(100)-(2×1), with one H on each dimer atom; the site: 1; the bond: to *SiH (a dimer bond); the atom's end groups: F; the atom's bonds to the solid: 3; the O atoms in its back bonds: 2)", "what_changes": "the proton's relay", "here": "none"}, {"series": "A molecule breaks one of a surface atom's bonds (the etchant: HF; the proton's relay: none; the surface: Si(100)-(2×1), with one H on each dimer atom; the site: 1; the atom's end groups: F; the atom's bonds to the solid: 3; the O atoms in its back bonds: 2; the kind of bond: one to the solid)", "what_changes": "the bond", "here": "to *SiH (a dimer bond)"}, {"series": "A molecule breaks one of a surface atom's bonds (the etchant: HF; the proton's relay: none; the surface: Si(100)-(2×1), with one H on each dimer atom; the site: 1; the bond: to *SiH (a dimer bond); the atom's end groups: F; the atom's bonds to the solid: 3)", "what_changes": "the O atoms in its back bonds", "here": "2"}], "method": {"slab": "The slab was cut from the bulk crystal, with 7 atomic layers and an H-capped back. The lowest 2 layers and their H are held. For this record DFT relaxed all but the 32 held atoms of the slab's 82 (Si₅₆H₂₃O₂F), in a periodic cell of 10.87 by 10.87 Å at 90° (1.18 nm²) that is 25 Å high.", "dft": "Plane-wave PAW DFT, with a cutoff of 570 eV (around which the plane waves fade out), a 2×2 mesh of k-points shifted from Γ by 0.5 and 0.5 of a step, Gaussian smearing of 0.01 eV and a dipole correction. Each gas is one molecule in a box, at the same cutoff. Structures were converged on r²SCAN+rVV10's own forces, to 0.03 eV/Å unless a doubt says otherwise, by our optimiser, in which a learned potential only chooses the next point. Each energy is then a single point with a search for lower electronic states, magnetic ones included. The values in HSE06-D3(BJ), rev-vdW-DF2, RPBE and ωB97M-V are such single points on r²SCAN+rVV10's structures, and not those methods' own minima or saddles. RPBE has no dispersion term, so can put a state that dispersion binds, as it does a large adsorbed molecule, far too high.", "search": "Paths were searched with the potential PET-MAD (PET-MAD-S 1.6, learned from r²SCAN without spin), with D3(BJ) added. From 1 choice of reacting atoms it relaxed 102 poses with the bonds half made, tried to climb from 8 of them to saddles, and drove the bonds from 10 other starts, and found 13 paths, repeats included. 5 of the lowest paths were then tried in DFT. The record gives one that runs downhill from the gas if there is one, and otherwise the lowest, preferring those without side reactions. Each saddle has a negative curvature in DFT, and was followed down on both sides. A lower path, or another reaction altogether, may exist. Any barrier between the gas and the path's start wasn't searched for in DFT. Beside those counts, a second search from 28 new starts, with another learned potential, offered DFT two further paths. The lowest product was also sought by a second search, from new starts. DFT also relaxed an adsorbed form that an earlier search had met on this surface, for this step or another. That gave the adsorbed complex.", "clusters": "A value “on a cluster” is the slab's in ωB97M-V, plus the named method's less ωB97M-V's on H10F2O2Si4, which is cut from each structure around the reacting atoms, with H on its 8 cut bonds. A gas is its own cluster. Those runs are the DFT code's, all-electron and scalar-relativistic, with the functionals in x2c-TZVPPall with added diffuse functions, and with no counterpoise correction. CCSD(T) is on restricted Hartree–Fock orbitals, with a frozen core and frozen natural orbitals, in x2c-TZVPPall, and MP2 adds the step to x2c-QZVPPall with diffuse functions, without extrapolating. Whatever the cluster leaves out, such as most of a molecule's binding by dispersion, stays the hybrid's. As a test of the cut, the change from r²SCAN+rVV10 to ωB97M-V in the barrier differs by 0.02 eV between cluster and slab, or 1% of that value.", "zero_point_terms": "They are harmonic, from the vibrations of 10 atoms at and around the reacting bonds, with all the others held.", "warnings": "The optimiser's points go through the program's interface for dynamics, which can warn of a trajectory's energy whenever the search jumps to an unrelated structure. A real change of electronic state at a given structure shows against its single point, and is then listed as a doubt."}, "known_errors": ["Where 17 saddles from the same search were set against experiments, mostly for small molecules on silicon and metals, r²SCAN+rVV10's energy from the gas was off by 0.38 eV on average (70% of their mean size), and too low in 16. Against seven measured activation energies of eliminations from silanes, halodisilanes and germanes in the gas, r²SCAN+rVV10 with zero-point terms was off by 0.18 eV on average (8%), and missed our mark on the changes between like reactions (0.28 eV off, or about 100% of their mean size). On those molecules ωB97M-V (7%) and CCSD(T) (5%) met our marks. The highest step of one atom's removal didn't predict the measured activation energies of eight whole etches of Si and SiO₂, and missed our mark. Three of those, all by halogens or their atoms, had a stage for which no path to a stable product was found, and the other five were off by 0.8 eV on average (about 80%).", "In a random 44 steps with a whole barrier, a harder search from another seed moved that by a mean 0.04 eV (3%), and lowered no highest saddle by over 0.05 eV, but in two it found only a barrier 0.3 or 0.5 eV (5 or 48%) higher. Of eight with a partial or stray path, it lowered one by 1.05 eV (75% of those barriers' mean). Of 11 with no barrier, it gave a saddle in one. ", "Energies are electronic ones, extrapolated to no smearing, with no zero-point, thermal or entropy terms and no spin–orbit coupling. They hold for this slab and coverage, and the slab's size wasn't varied for this case."], "doubts": ["This is the flat monohydride, whereas a wafer that was last cleaned in HF is rougher and richer in H."], "reacting_bonds": {"mechanism_searched": "The reacting Si atom gains F, and the Si atom from which it parts gains H.", "site_and_mechanism": "directly", "bonds_to_form": ["Si49–F83", "Si52–H84"], "bonds_to_break": ["F83–H84", "Si49–Si52"]}, "outcome": "One saddle was found on the path.", "values": [{"quantity": "barrier", "definition": "The energy of the saddle less that of the adsorbed complex. The path itself starts 0.10 eV above the latter, and no barrier between those two was calculated.", "eV": {"r²SCAN+rVV10": 1.64, "CCSD(T) on a cluster": 2.03, "HSE06-D3(BJ)": 1.84, "rev-vdW-DF2": 1.63, "RPBE": 1.69, "ωB97M-V": 1.88}, "agreement": "The slab's 4 methods with dispersion span 0.25 eV, or 15% of r²SCAN+rVV10's value.", "zero_point_term_to_add_eV": {"r²SCAN+rVV10": -0.14}}, {"quantity": "saddle's energy from the gas", "definition": "The energy of the saddle less that of the reactants apart. It's negative where the saddle lies below the gas's level.", "eV": {"r²SCAN+rVV10": 1.24, "CCSD(T) on a cluster": 1.65, "HSE06-D3(BJ)": 1.5, "rev-vdW-DF2": 1.26, "RPBE": 1.63, "ωB97M-V": 1.49}, "agreement": "The slab's 4 methods with dispersion agree on the sign, and span 0.26 eV, or 21% of r²SCAN+rVV10's value. RPBE, without dispersion, has the same sign as r²SCAN+rVV10.", "zero_point_term_to_add_eV": {"r²SCAN+rVV10": -0.07}}, {"quantity": "reverse barrier", "definition": "The energy of the saddle less that of the path's end.", "eV": {"r²SCAN+rVV10": 3.23, "CCSD(T) on a cluster": 3.67, "HSE06-D3(BJ)": 3.27, "rev-vdW-DF2": 3.08, "RPBE": 3.06, "ωB97M-V": 3.51}, "agreement": "The slab's 4 methods with dispersion span 0.43 eV, or 13% of r²SCAN+rVV10's value.", "zero_point_term_to_add_eV": {"r²SCAN+rVV10": -0.11}}, {"quantity": "adsorption energy", "definition": "The energy of the adsorbed complex less that of the reactants apart. It's negative where the gas binds, before it reacts. Only places near the reacting sites were searched.", "eV": {"r²SCAN+rVV10": -0.4, "CCSD(T) on a cluster": -0.38, "HSE06-D3(BJ)": -0.35, "rev-vdW-DF2": -0.37, "RPBE": -0.06, "ωB97M-V": -0.39}, "agreement": "The slab's 4 methods with dispersion agree on the sign, and span 0.05 eV, or 13% of r²SCAN+rVV10's value. RPBE, without dispersion, has the same sign as r²SCAN+rVV10.", "zero_point_term_to_add_eV": {"r²SCAN+rVV10": 0.07}}, {"quantity": "reaction energy", "definition": "The energy of the path's end less that of the reactants apart. It's negative where the step releases energy. The product is the minimum in which this path ends, and may not be the lowest.", "eV": {"r²SCAN+rVV10": -1.99, "CCSD(T) on a cluster": -2.03, "HSE06-D3(BJ)": -1.78, "rev-vdW-DF2": -1.81, "RPBE": -1.43, "ωB97M-V": -2.02}, "agreement": "The slab's 4 methods with dispersion agree on the sign, and span 0.24 eV, or 12% of r²SCAN+rVV10's value. RPBE, without dispersion, has the same sign as r²SCAN+rVV10.", "zero_point_term_to_add_eV": {"r²SCAN+rVV10": 0.04}}], "rate_constants": {"about": "log₁₀ of rates in s⁻¹ over one saddle at one site, by harmonic transition-state theory. Each takes its method's energies, and r²SCAN+rVV10's quantum vibrations of the atoms that the zero-point terms cover, with those under 50 cm⁻¹ raised to that. The spread is that of the methods with dispersion. It isn't the whole error, since tunnelling, other paths, anharmonic motion and the other atoms' entropy are left out. None is given where a barrier is too low for the theory, or from a molecule that the method binds by under 3kT. They haven't been checked against measurements, and aren't rates of growth or etching.", "tables": [{"of": "From the gas over the saddle. It's for a free site and an ideal gas at 1 Torr, and holds while adsorbed molecules mostly desorb again. None is given where they would mostly fill the site.", "rates": [{"celsius": 25, "log10_per_second": {"r²SCAN+rVV10": -16.7, "CCSD(T) on a cluster": -23.7, "HSE06-D3(BJ)": -21.1, "rev-vdW-DF2": -17.1, "RPBE": -23.3, "ωB97M-V": -21.0}, "spread_in_decades": 7.0}, {"celsius": 250, "log10_per_second": {"r²SCAN+rVV10": -8.3, "CCSD(T) on a cluster": -12.3, "HSE06-D3(BJ)": -10.8, "rev-vdW-DF2": -8.5, "RPBE": -12.1, "ωB97M-V": -10.7}, "spread_in_decades": 4.0}, {"celsius": 600, "log10_per_second": {"r²SCAN+rVV10": -3.7, "CCSD(T) on a cluster": -6.1, "HSE06-D3(BJ)": -5.2, "rev-vdW-DF2": -3.8, "RPBE": -6.0, "ωB97M-V": -5.2}, "spread_in_decades": 2.4}]}, {"of": "From the adsorbed complex over the saddle. The molecule can desorb instead, so this doesn't rank gases by how readily they react.", "rates": [{"celsius": 25, "log10_per_second": {"r²SCAN+rVV10": -13.3, "CCSD(T) on a cluster": -19.8, "HSE06-D3(BJ)": -16.7, "rev-vdW-DF2": -13.1, "RPBE": null, "ωB97M-V": -17.3}, "spread_in_decades": 6.7}, {"celsius": 250, "log10_per_second": {"r²SCAN+rVV10": -2.3, "CCSD(T) on a cluster": -6.0, "HSE06-D3(BJ)": -4.3, "rev-vdW-DF2": -2.2, "RPBE": null, "ωB97M-V": -4.6}, "spread_in_decades": 3.8}, {"celsius": 600, "log10_per_second": {"r²SCAN+rVV10": 3.5, "CCSD(T) on a cluster": 1.3, "HSE06-D3(BJ)": 2.4, "rev-vdW-DF2": 3.6, "RPBE": null, "ωB97M-V": 2.2}, "spread_in_decades": 2.3}]}, {"of": "Backwards from the path's end over the saddle.", "rates": [{"celsius": 25, "log10_per_second": {"r²SCAN+rVV10": -40.3, "CCSD(T) on a cluster": -47.9, "HSE06-D3(BJ)": -41.0, "rev-vdW-DF2": -37.7, "RPBE": -37.5, "ωB97M-V": -45.1}, "spread_in_decades": 10.2}, {"celsius": 250, "log10_per_second": {"r²SCAN+rVV10": -17.5, "CCSD(T) on a cluster": -21.8, "HSE06-D3(BJ)": -17.9, "rev-vdW-DF2": -16.0, "RPBE": -15.9, "ωB97M-V": -20.2}, "spread_in_decades": 5.8}, {"celsius": 600, "log10_per_second": {"r²SCAN+rVV10": -5.3, "CCSD(T) on a cluster": -7.8, "HSE06-D3(BJ)": -5.5, "rev-vdW-DF2": -4.4, "RPBE": -4.3, "ωB97M-V": -6.9}, "spread_in_decades": 3.4}]}]}, "notes": ["A separate search over sites and conformers found no product of this equation alone that lies more than 0.05 eV below this path's."], "states": {"about": "All of these are r²SCAN+rVV10's, unless a key names another method. An atom's number is its place in the cell, and a bonded neighbour is any atom within about 1.3 times the sum of the covalent radii, which at a saddle can be a mere contact. Energies count from the surface before the step, with any arriving gas far away. An imaginary wavenumber is from DFT's curvature along a direction that the optimiser's model gave, so its size is a lower limit. Stiff vibrations are the harmonic ones above 1300 cm⁻¹, of the atoms around the reacting bonds alone. Bader's charges are left out where their basins were doubtful, and on a slab with covalent bonds between like atoms, where their signs can mislead. Löwdin's are on another scale, and are too positive by the electrons that their orbitals miss, as their mean shows. A slab's gap and edges are those of the whole thin slab at its k-points, surface states and underside included, so they aren't the material's own. Those points omit Γ, so they can overstate even the slab's gap, and serve only to compare states. Where a molecule has no bound empty level, its LUMO is a state of its box. The dipole is the whole cell's, and is positive where its positive end is on top.", "in_order": [{"state": "the surface before the step", "is": "a minimum", "lengths_Å": {"Si49–Si52": 2.38}, "stiff_vibrations_per_cm": [2163], "bonded_neighbours_Å": {"Si49": "F82 1.58, O80 1.61, O81 1.61, Si52 2.38", "Si52": "H75 1.49, Si43 2.36, Si44 2.36, Si49 2.38"}, "loewdin_charges_e": {"Si49": 1.56, "Si52": 0.04, "mean of all atoms": 0.04}, "gap_eV": {"r²SCAN+rVV10": 1.78, "HSE06-D3(BJ)": 2.23}, "band_edges_from_the_vacuum_eV": {"r²SCAN+rVV10": {"highest_filled": -5.53, "lowest_empty": -3.75}, "HSE06-D3(BJ)": {"highest_filled": -5.81, "lowest_empty": -3.58}}, "dipole_e_Å": -0.19}, {"state": "the arriving gas", "is": "a molecule of HF", "lengths_Å": {"F83–H84": 0.92}, "stiff_vibrations_per_cm": [4095], "bonded_neighbours_Å": {"F83": "H84 0.92", "H84": "F83 0.92"}, "loewdin_charges_e": {"F83": -0.46, "H84": 0.53, "mean of all atoms": 0.04}, "homo_lumo_gap_eV": {"r²SCAN+rVV10": 9.73, "HSE06-D3(BJ)": 10.74}}, {"state": "the adsorbed complex", "is": "a minimum off the path, the lowest that was found with the gas whole, which may lie at another site", "energy_eV": -0.4, "lengths_Å": {"F83–H84": 0.94, "H84–O80": 1.69, "H84–Si48": 2.69}, "stiff_vibrations_per_cm": [2166, 3571], "bonded_neighbours_Å": {"Si48": "O80 1.69, Si56 2.31, Si36 2.36, Si33 2.39", "O80": "Si49 1.63, Si48 1.69", "F83": "H84 0.94", "H84": "F83 0.94"}, "loewdin_charges_e": {"Si48": 0.55, "O80": -0.79, "F83": -0.48, "H84": 0.47, "mean of all atoms": 0.04}, "gap_eV": {"r²SCAN+rVV10": 1.79, "HSE06-D3(BJ)": 2.24}, "dipole_e_Å": -0.28}, {"state": "the path's start", "is": "a minimum", "energy_eV": -0.3, "lengths_Å": {"Si49–F83": 3.26, "Si52–H84": 3.55, "F83–H84": 0.93, "Si49–Si52": 2.37}}, {"state": "the saddle", "is": "a saddle", "energy_eV": 1.24, "lengths_Å": {"Si49–F83": 1.98, "Si52–H84": 1.82, "F83–H84": 1.17, "Si49–Si52": 2.76}, "angles_deg": {"H84–F83–Si49": 63, "Si52–Si49–F83": 76, "F83–H84–Si52": 173, "Si49–Si52–H84": 40}, "imaginary_wavenumber_per_cm": 940, "stiff_vibrations_per_cm": [1594, 2138], "bonded_neighbours_Å": {"Si49": "F82 1.58, F83 1.98, O81 1.61, O80 1.61, H84 1.79, Si52 2.76", "Si52": "H75 1.50, H84 1.82, Si44 2.35, Si43 2.36, Si49 2.76", "F83": "H84 1.17, Si49 1.98", "H84": "F83 1.17, Si49 1.79, Si52 1.82"}, "loewdin_charges_e": {"Si49": 1.74, "Si52": 0.08, "F83": -0.44, "H84": 0.25, "mean of all atoms": 0.04}, "gap_eV": {"r²SCAN+rVV10": 1.82, "HSE06-D3(BJ)": 2.27}, "dipole_e_Å": -0.24}, {"state": "the path's end", "is": "a minimum", "energy_eV": -1.99, "lengths_Å": {"Si49–F83": 1.57, "Si52–H84": 1.49, "F83–H84": 2.59, "Si49–Si52": 4.29}, "stiff_vibrations_per_cm": [2163, 2217], "bonded_neighbours_Å": {"Si49": "F83 1.57, F82 1.58, O81 1.59, O80 1.59", "Si52": "H84 1.49, H75 1.49, Si44 2.35, Si43 2.35", "F83": "Si49 1.57", "H84": "Si52 1.49"}, "loewdin_charges_e": {"Si49": 1.98, "Si52": 0.28, "F83": -0.47, "H84": -0.05, "mean of all atoms": 0.04}, "gap_eV": {"r²SCAN+rVV10": 1.84, "HSE06-D3(BJ)": 2.29}, "dipole_e_Å": -0.14}]}, "structures": {"about": "Positions in Å of the reacting groups and the atoms that hold them, with the vacuum along +z. The minima and saddles are r²SCAN+rVV10's. The slab is periodic in its plane, so two bonded atoms may be printed a cell apart.", "the path's start": "Si43 3.99 1.43 13.75; Si44 6.73 4.17 13.77; Si49 3.45 4.68 15.64; Si52 5.09 3.07 15.05; H75 5.64 2.49 16.31; O80 1.95 4.40 15.13; O81 3.72 6.18 15.11; F82 3.37 4.77 17.24; F83 5.88 5.41 17.69; H84 4.98 5.24 17.85", "the saddle": "Si43 3.96 1.44 13.75; Si44 6.75 4.16 13.74; Si49 3.38 4.91 15.87; Si52 5.18 2.98 15.05; H75 5.87 2.25 16.17; O80 2.24 4.09 15.07; O81 3.36 6.29 15.03; F82 2.77 4.95 17.32; F83 5.07 5.44 16.75; H84 5.08 4.43 16.15", "the path's end": "Si43 4.02 1.39 13.74; Si44 6.74 4.14 13.76; Si49 2.46 5.59 15.91; Si52 5.47 2.66 15.08; H75 6.42 1.70 15.72; O80 2.40 4.37 14.89; O81 3.18 6.79 15.14; F82 1.01 6.02 16.36; F83 3.24 5.20 17.21; H84 4.76 3.37 16.17"}, "run_times": ["relaxations with the learned potential PET-MAD and D3(BJ) (82 atoms): 106 s on 8 vCPUs (AMD EPYC).", "r²SCAN+rVV10 relaxation, with the learned potential PET-MAD choosing the steps, 8 runs (82 to 84 atoms): 51 to 167 s each on 16 vCPUs (AMD EPYC, Intel Xeon, Intel Xeon 6975P-C).", "r²SCAN+rVV10 single point, with a search for lower electronic states, 11 runs (82 to 84 atoms): 44 to 161 s each on 16 vCPUs (AMD EPYC, AMD EPYC 9755, Intel Xeon, Intel Xeon 6975P-C).", "search for the step's paths with the learned potential PET-MAD and D3(BJ) (84 atoms): 2,212 s on 16 vCPUs (AMD EPYC).", "starts for a second search with the learned potential PET-MAD and D3(BJ) (84 atoms): 325 s on 8 vCPUs (AMD EPYC).", "searches for saddles and their ends with a learned potential, and not DFT (84 atoms): 78 s on one shared H100.", "single points on a second search's paths with the learned potential PET-MAD and D3(BJ) (84 atoms): 40 s on 4 vCPUs (AMD EPYC).", "r²SCAN+rVV10 relaxation of a molecule in the DFT code, with the learned potential PET-MAD choosing the steps (2 atoms): 11 s on 8 vCPUs (AMD EPYC).", "r²SCAN+rVV10 single point of a molecule in the DFT code, with a search for lower electronic states (2 atoms): 17 s on 8 vCPUs (AMD EPYC).", "r²SCAN+rVV10 search for saddles and their ends in the DFT code, with the learned potential PET-MAD choosing the steps (84 atoms): 706 s on 16 vCPUs (AMD EPYC).", "search for the lowest product with the learned potential PET-MAD and D3(BJ) (84 atoms): 266 s on 16 vCPUs (AMD EPYC).", "first guesses at the step's saddles with the learned potential PET-MAD and D3(BJ) (84 atoms): 257 s on 16 vCPUs (AMD EPYC).", "relaxations with a learned potential, and not DFT (84 atoms): 32 s on one shared H100.", "checks of the proposed structures with the learned potential PET-MAD and D3(BJ) (84 atoms): 20 s on 8 vCPUs (AMD EPYC).", "rev-vdW-DF2 single point of a molecule in the DFT code, with a search for lower electronic states (2 atoms): 9 s on 8 vCPUs (AMD EPYC).", "RPBE single point of a molecule in the DFT code, with a search for lower electronic states (2 atoms): 6 s on 8 vCPUs (AMD EPYC).", "HSE06-D3(BJ) single point of a molecule in the DFT code, with a search for lower electronic states (2 atoms): 12 s on 8 vCPUs (AMD EPYC).", "ωB97M-V single point of a molecule in the DFT code, with a search for lower electronic states (2 atoms): 30 s on 8 vCPUs (AMD EPYC).", "rev-vdW-DF2 single point, with a search for lower electronic states (82 atoms): 118 s on 16 vCPUs (AMD EPYC 9755).", "RPBE single point, with a search for lower electronic states (82 atoms): 59 s on 16 vCPUs (Intel Xeon).", "HSE06-D3(BJ) single point, with a search for lower electronic states (82 atoms): 489 s on 16 vCPUs (Intel Xeon).", "ωB97M-V single point, with a search for lower electronic states (82 atoms): 2,302 s on 16 vCPUs (AMD EPYC 9755).", "rev-vdW-DF2 single points on 3 structures in the DFT code, with a search for lower electronic states (84 atoms): 269 s on 16 vCPUs (AMD EPYC 9755).", "RPBE single points on 3 structures in the DFT code, with a search for lower electronic states (84 atoms): 202 s on 16 vCPUs (AMD EPYC 9755).", "HSE06-D3(BJ) single points on 3 structures in the DFT code, with a search for lower electronic states (84 atoms): 69 s on one H100.", "ωB97M-V single points on 3 structures in the DFT code, with a search for lower electronic states (84 atoms): 110 s on one H100.", "r²SCAN+rVV10 force constants by finite differences in the DFT code, 4 runs (82 to 84 atoms): 510 to 1,349 s each on 16 vCPUs (AMD EPYC 9755, Intel Xeon).", "r²SCAN+rVV10 force constants by finite differences in the DFT code (2 atoms): 25 s on 8 vCPUs (AMD EPYC).", "single points of a molecule or a capped cluster in HSE06-D3(BJ), ωB97M-V, r²SCAN+rVV10, in a triple-zeta basis, in the DFT code, 5 runs (2 to 18 atoms): 3 to 24 s each on 8 vCPUs (AMD EPYC, AMD EPYC 9755).", "CCSD(T) of a molecule or a capped cluster in a triple-zeta basis, with MP2 in a quadruple-zeta one, in the DFT code, 4 runs (16 to 18 atoms): 52 to 76 s each on 16 vCPUs (AMD EPYC, Intel Xeon 6975P-C).", "CCSD(T) of a molecule or a capped cluster in a triple-zeta basis, with MP2 in a quadruple-zeta one, in the DFT code (2 atoms): 4 s on 8 vCPUs (AMD EPYC)."]}